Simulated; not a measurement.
{"formula": "ZnTiTeO6", "space_group": "P-31c", "property": "spin–orbit splittings at the band edges", "method": {"name": "r²SCAN with spin–orbit coupling", "program": "dft", "known_error": "In our tests on 11 semiconductors with no atom heavier than tellurium, r²SCAN's split-off energies were typically 5% under the measured ones (in Carrier and Wei, arXiv:cond-mat/0403409), while its gaps are usually too narrow, and its spin splittings have had only one test against measurement (Sakano et al., arXiv:1205.3005)."}, "notes": ["The bands, and so the gap, were made self-consistent with spin–orbit coupling, with no atom moved.", "The crystal has an inversion, which with time reversal keeps every level twofold, so no band's spins are split.", "Coordinates of k are in the reciprocal axes of the conventional cell.", "The remaining notes are on the crystal's structure and ground state.", "The gap in r²SCAN is typically 20 to 30% too narrow, by our tests."], "structure": {"cell": {"a": 5.08, "c": 8.959}, "sites": [["Zn", "2b", 0, 0, 0], ["Ti", "2c", "1/3", "2/3", 0.25], ["Te", "2d", "2/3", "1/3", 0.25], ["O", "12i", 0.0056, 0.3578, 0.6334]], "relaxed_in": "r²SCAN", "starting_structure": "a calculated one from the Alexandria database"}, "values": {"r²SCAN_gap_without_the_coupling_eV": 2.88, "r²SCAN_gap_with_the_coupling_eV": 2.88, "valence_top_at": "near k = (0.52, −0.04, 0.27)", "conduction_bottom_at": "Γ", "valence_spin_splitting_meV": 0, "valence_spin_splitting_coefficient_α_eV_Å": 0, "conduction_spin_splitting_meV": 0, "conduction_spin_splitting_coefficient_α_eV_Å": 0}, "ground_state": {"method": "r²SCAN", "program": "dft", "energy_above_hull_meV_per_atom": 44, "magnetic_order": "none"}, "notes_on_the_results": {"notes": ["Without the coupling, neither edge is a threefold level that lies clear of the other bands, so no split-off energy is given."]}, "run_times": {"this_property": ["r²SCAN+SOC single point with band energies (18 atoms, 48 k-points, with a search for the band edges over many further k-points): 20 s on 16 vCPUs (AMD EPYC)."]}}